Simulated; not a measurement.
{"formula": "Y3AgZn3", "space_group": "C2/m", "property": "plasma frequency and Fermi velocity", "method": {"name": "r²SCAN", "program": "The DFT code and BoltzTraP2 26.3.1", "known_error": "In our tests on 28 metals, its plasma frequencies missed the measured ones by 13% in the median and were mostly too high, most of all in the magnets Fe and FeSn, at 1.7 and 2.6 times the measured."}, "notes": ["BoltzTraP2 interpolated the bands from 4337 irreducible k-points. The sums over the Fermi surface are at 300 K, without spin–orbit coupling. The plasma frequency is Drude's, unscreened. All electrons are taken to have one mean free path λ, which isn't calculated. Correlations that make electrons heavier are left out.", "These are the figures of the magnetic order that is given, and can change much with that order.", "The remaining notes are on the crystal's structure and ground state.", "r²SCAN can give a metal moments that are too large, or that the real one lacks, and can choose the wrong order."], "caution": "The crystal's structure or ground state is in some doubt; see the notes after the results.", "structure": {"cell": {"a": 11.428, "b": 4.043, "c": 14.534, "beta": 109.88}, "sites": [["Y", "4i", 0.0245, 0, 0.3783], ["Y", "4i", 0.1148, 0, 0.9228], ["Y", "4i", 0.2423, 0, 0.2302], ["Ag", "4i", 0.2634, 0, 0.596], ["Zn", "4i", 0.3809, 0, 0.4564], ["Zn", "4i", 0.3986, 0, 0.9231], ["Zn", "4i", 0.4679, 0, 0.7694]], "relaxed_in": "r²SCAN", "starting_structure": "a calculated one from the Alexandria database"}, "values": {"plasma_frequency_eV": 2.99, "rms_fermi_velocity_1e5_m_per_s": 3.07, "resistivity_times_mean_free_path_1e-16_ohm_m2": 18.8, "lowest_plasma_frequency_eV": 1.94, "highest_plasma_frequency_eV": 4.15, "resistivity_times_mean_free_path_along_best_axis_1e-16_ohm_m2": 10.2, "resistivity_times_mean_free_path_along_worst_axis_1e-16_ohm_m2": 39.8, "spin_polarisation_of_current_percent": 9}, "ground_state": {"method": "r²SCAN", "program": "dft", "energy_above_hull_meV_per_atom": 68, "magnetic_order": "ferromagnetic", "kind_of_order_is_decided_in_this_method": false}, "notes_on_the_results": {"notes": ["The plasma frequency is 4.15 eV along b, 2.44 at 4° from a and 1.94 at 4° from the normal to the ab plane, with a root mean square of 2.99.", "The resistivity times λ is 10.2 × 10⁻¹⁶ Ω m² along b, 27.6 along a and 39.8 normal to the ab plane, with a harmonic mean of 18.8.", "The mean plasma frequency is 2.21 eV for the majority spin and 2.02 eV for the minority spin, which add in squares. In these sums the two spins have 0.43 and 0.40 states per eV and atom, with root-mean-square velocities of 3.14 and 2.99 × 10⁵ m/s. With one relaxation time, the current's spin polarisation is 9%, in favour of the majority spin.", "The remaining notes are on the crystal's structure and ground state.", "The magnetic order is undecided, since the lowest states are too close to rank with confidence."]}, "run_times": {"this_property": ["r²SCAN single point with band energies, 17 runs (14 atoms, 384 k-points, spin-polarised): from 41 s (bands at 69 k-points) to 3.1 min (bands at 320 k-points) on 16 vCPUs, summing to 31 min.", "BoltzTraP2, band interpolation and Boltzmann transport, 4 runs (14 atoms, 22 bands): from 4 s (69 irreducible k-points) to 15 s (1,573 irreducible k-points) on 4 vCPUs (AMD EPYC), summing to 31 s.", "BoltzTraP2, band interpolation and Boltzmann transport (14 atoms, 22 bands, 4,337 irreducible k-points): 47 s on 32 vCPUs (AMD EPYC).", "Together these used 8.6 vCPU-hours."]}}